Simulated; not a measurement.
{"formula": "AgPd(IO3)3", "space_group": "P-1", "property": "the paramagnet's gap, local moments and mass enhancement, from its d electrons' repulsion", "method": {"name": "DFT+DMFT, starting from the crystal as relaxed in r²SCAN", "program": "w2dynamics 1.1.5; Quantum ESPRESSO 7.5; TRIQS 4.0.2", "settings": {"double_counting": "following", "bands": "pbesol", "kelvin": 600, "anion_u": true}, "run_in": "PBEsol+DMFT at 600 K", "in_general": "Dynamical mean-field theory solves open d shells' density–density repulsion by quantum Monte Carlo, without magnetic order, spin–orbit coupling or correlations between atoms. It starts from DFT, with a fixed U lowering anions' p levels. U is from linear response (±0.5 eV), and J 70% of the atom's. Gaps are mostly within 1 eV of measurement (Fe₂O₃'s is nearly doubled), γ within about threefold. Some Mott insulators stay metallic. This calculation starts from PBEsol's bands. In our tests its gaps on r²SCAN's and PBEsol's bands differed by up to about 0.8 eV, either way. On r²SCAN's its γ was lower in 9 of 10 metals, typically by 15%, and so further below measurement in 8. On r²SCAN's bands over a third of the high-spin oxides of Mn, Fe and Co didn't settle, and so got no values. On PBEsol's, the fluoride MnF₂'s gap is 2 to 4 eV too narrow. Quantum ESPRESSO gives the bands and U. TRIQS gives the orbitals and lattice sums, and w2dynamics the Monte Carlo, which TRIQS repeats. Our own scripts run the loop, fit the self-energy, and derive gaps, masses and γ."}, "structure": {"cell": {"a": 7.385, "b": 8.078, "c": 8.519, "alpha": 63.18, "beta": 76.7, "gamma": 82.74}, "sites": [["Ag", "2i", 0.3085, 0.164, 0.1635], ["Pd", "1a", 0, 0, 0], ["Pd", "1b", 0, 0, 0.5], ["I", "2i", 0.2588, 0.6448, 0.7632], ["I", "2i", 0.2815, 0.2054, 0.5992], ["I", "2i", 0.3045, 0.7114, 0.2145], ["O", "2i", 0.0817, 0.2222, 0.7703], ["O", "2i", 0.107, 0.861, 0.7236], ["O", "2i", 0.137, 0.2272, 0.438], ["O", "2i", 0.2198, 0.56, 0.0018], ["O", "2i", 0.2724, 0.9329, 0.014], ["O", "2i", 0.3253, 0.4466, 0.5065], ["O", "2i", 0.3319, 0.828, 0.3469], ["O", "2i", 0.4512, 0.3282, 0.8649], ["O", "2i", 0.4781, 0.764, 0.6874]], "relaxed_in": "r²SCAN", "starting_structure": "a measured one from the Crystallography Open Database"}, "values": {"paramagnet's_state_by_DMFT_(insulator_semimetal_bad_metal_damped_metal_or_Fermi_liquid)": null, "paramagnet's_gap_by_DMFT_in_eV": null, "magnetic_ions'_share_of_the_states_at_the_poorer_edge_of_the_gap_by_DMFT_taken_as_0_if_there_is_no_gap_or_a_wide_band_sets_it_in_%": null, "mass_enhancement_by_DMFT": null, "electronic_heat_capacity_coefficient_γ_by_DMFT_per_formula_unit_in_mJ/(mol_K²)": null, "paramagnet's_largest_lasting_local_moment_along_one_axis_by_DMFT_in_μB": null, "largest_instantaneous_local_moment_along_one_axis_by_DMFT_in_μB": null}, "notes_on_the_results": {"notes": ["DFT+DMFT of the paramagnet at 600 K, by w2dynamics and TRIQS on Quantum ESPRESSO's PBEsol bands without spin. A fixed U, from linear response in other compounds, acts on the p shells: 3 eV on I and 8 eV on O. The d shells have U from linear response and J at 70% of the free atom's: 4.3 and 0.70 eV for Pd1; 4.3 and 0.70 eV for Pd2. Those of Ag have too few states just above or just below the Fermi level to count as open, and were left as bands. A first loop didn't settle, and this is a second with other random numbers.", "The paramagnet is an insulator, with a gap of 1.1 eV, where the bands have a gap of 1.1 eV. In their nearest 0.5 eV, the main bodies of states are 4% Pd1 d and 20% Pd2 d on the filled side and 50% Pd1 d and 16% Pd2 d on the empty one.", "The sites of Pd have unlike valences. A gap between such sites probably comes out too wide here, as that of charge-ordered Fe₃O₄ does on PBEsol's bands, at 3.7 eV.", "Charge has moved from one kind of d shell to another, further than the density would allow if it were recalculated. So the numbers here are in doubt, and none counts as a result.", "Pd1's d shell holds 7.65 electrons with its share of the bonds (8.54 in the bands), and that number fluctuates by ±0.67. Electrons in each orbital, lowest level first (x and y lie about along the site's four shortest bonds): dxy 1.98; mixed 1.99; dyz 2.00; dz² 1.05; dx²−y² 0.64.", "Pd1's moment is 1.24 μB at any instant, as a root mean square along one axis, and 0.96 μB of that lasts rather than being screened. Its d states peak at about −2.1 and +0.7 eV from the middle of the gap.", "Pd2's d shell holds 9.16 electrons with its share of the bonds (8.54 in the bands), and that number fluctuates by ±0.54. Electrons in each orbital, lowest level first (x and y lie about along the site's four shortest bonds): dxy 1.98; dyz 1.99; dxz 1.99; dz² 1.94; dx²−y² 1.26.", "Pd2's moment is 0.90 μB at any instant, as a root mean square along one axis, and 0.69 μB of that lasts rather than being screened. Its d states peak at about −2.7, −0.6 and +0.9 eV from the middle of the gap. Peaks that lie over 1 eV away are rough, and may merge. A broad band may give none, though it holds many states. The gap is found from a self-energy that is continued from imaginary frequencies, so gaps that differ by under about 0.4 eV may differ only by noise."]}, "run_times": {"this_calculation": ["Quantum ESPRESSO, DFPT@PBEsol linear-response Hubbard U with its ground state (28 atoms, 2 perturbed atoms, coarse k- and q-meshes): 11 min on 16 vCPUs (Intel Xeon)."]}}